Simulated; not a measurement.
{"formula": "NaSr2AmTi4O12", "space_group": "P-42m", "property": "electric field gradients and quadrupole couplings", "method": {"name": "r²SCAN", "program": "dft", "known_error": "In our tests on 74 crystals, none a known magnet or with a U, 83 quadrupole couplings lay typically 10% from the measured ones, but small ones can be far off, and in four salts with nearly degenerate d orbitals Fe's Mössbauer splittings were mostly 1.6 to 3 times too large."}, "notes": ["The gradients are for atoms at rest. Vzz is the tensor's principal value of largest size. A coupling is the size of eQVzz/h, for the isotope's tabulated quadrupole moment Q (Stone, IAEA, INDC(NDS)-0833, 2021). A site's number counts its element's sites in the structure's order.", "Spin–orbit coupling is left out, which can move the gradients at and beside Am. In our tests it moved some heavy elements' by next to nothing, and Bi's in Bi₂Se₃ by over half.", "The remaining notes are on the crystal's structure and ground state.", "A partly filled 5f shell has several states in r²SCAN, and a calculation can end in one that is up to 0.1 eV per atom above the lowest, with another gap and another ranking of the magnetic orders. In our tests against measurement, r²SCAN bound trivalent americium too weakly, by about 0.8 eV for each Am atom, and tetravalent by 0.4. So it can make americium divalent where it really isn't.", "The ground state's moments on americium are the spins alone, without the orbital moments that spin–orbit coupling brings. In trivalent americium, the usual kind, the orbital moment cancels the spin, so americium may really have no moment.", "r²SCAN puts the filled 5f levels of americium too high and the empty ones too low, so the real gap may be much wider than r²SCAN's, as it was by 1.5 to 2 eV in our tests of three dioxides.", "r²SCAN can choose the wrong magnetic order, or give one to a crystal that really has none."], "caution": "The crystal's structure or ground state is in some doubt; see the notes after the results.", "structure": {"cell": {"a": 5.447, "c": 7.842}, "sites": [["Na", "1a", 0, 0, 0], ["Sr", "1b", 0.5, 0.5, 0.5], ["Sr", "1c", 0, 0, 0.5], ["Am", "1d", 0.5, 0.5, 0], ["Ti", "4m", 0, 0.5, 0.2465], ["O", "2e", 0.5, 0, 0], ["O", "2f", 0.5, 0, 0.5], ["O", "4n", 0.216, 0.216, 0.2491], ["O", "4n", 0.2953, 0.2953, 0.759]], "relaxed_in": "r²SCAN", "starting_structure": "a guess, made by putting other elements into another crystal's structure, with its cell estimated from like compounds, by learned potentials and a fit to DFT's volumes"}, "values": {"sites": {"Na": {"Vzz_1e21_V_per_m2": -0.44, "asymmetry": 0.12, "Vzz_axis": "along c", "isotope": "23Na", "quadrupole_coupling_size_MHz": 1.12, "highest_NQR_line_MHz": 0.56}, "Sr1": {"Vzz_1e21_V_per_m2": -4.39, "asymmetry": 0.08, "isotope": "87Sr", "quadrupole_coupling_size_MHz": 32.4, "highest_NQR_line_MHz": 5.39}, "Sr2": {"Vzz_1e21_V_per_m2": -3.31, "asymmetry": 0.64, "isotope": "87Sr", "quadrupole_coupling_size_MHz": 24.4, "highest_NQR_line_MHz": 3.93}, "Am": {"Vzz_1e21_V_per_m2": null}, "Ti": {"Vzz_1e21_V_per_m2": -1.6, "asymmetry": 0.53, "isotope": "49Ti", "quadrupole_coupling_size_MHz": 9.56, "highest_NQR_line_MHz": 1.99}, "O1": {"Vzz_1e21_V_per_m2": -2.87, "asymmetry": 0.49, "isotope": "17O", "quadrupole_coupling_size_MHz": 1.77, "highest_NQR_line_MHz": 0.51}, "O2": {"Vzz_1e21_V_per_m2": 1.56, "asymmetry": 0.36, "isotope": "17O", "quadrupole_coupling_size_MHz": 0.964, "highest_NQR_line_MHz": 0.282}, "O3": {"Vzz_1e21_V_per_m2": -1.79, "asymmetry": 0.34, "isotope": "17O", "quadrupole_coupling_size_MHz": 1.11, "highest_NQR_line_MHz": 0.325}, "O4": {"Vzz_1e21_V_per_m2": -2.75, "asymmetry": 0.13, "isotope": "17O", "quadrupole_coupling_size_MHz": 1.7, "highest_NQR_line_MHz": 0.509}}}, "ground_state": {"method": "r²SCAN", "program": "dft", "energy_above_hull_meV_per_atom": null, "magnetic_order": "ferromagnetic", "kind_of_order_is_decided_in_this_method": false}, "notes_on_the_results": {"notes": ["In 10²¹ V/m², Vzz comes out as −24.5 (asymmetry 0.23) at Am. That isn't given as a value, since the f shell may be partly filled, and this calculation can't be relied on for which of its orbitals are filled.", "The gradients are those of the magnetic state, whose order, uneven filling of the orbitals or slight distortion can give a site a gradient or an asymmetry that the structure's symmetry forbids. Where it makes a site's atoms differ, the largest is given. Vzz runs from −1.60 to −1.13 at Ti, from −1.79 to +1.53 at O3 and from −2.75 to −2.11 at O4. An NQR line leaves out the hyperfine field of that order, which would split it.", "The remaining notes are on the crystal's structure and ground state.", "The magnetic order is undecided, since the lowest states are too close to rank with confidence.", "An order of the f orbitals strains the crystal by up to 0.3% and shifts atoms by up to 0.04 Å, which is averaged out in the structure that is given.", "The f electrons can settle in several states here, and a plain start needn't reach the lowest. So after a first relaxation and search of the magnetic orders, the DFT code searched for it, on coarse settings and with no symmetry imposed. The r²SCAN structure and order were then found again, starting from that search's orbitals, which may have less symmetry than the structure that is given. A lower state may still exist, as in a larger cell. The crystal isn't compared with competing phases, since their orbitals weren't searched in that way. The ground state wasn't run with spin–orbit coupling, since such a run can't be started from chosen orbitals here."]}, "run_times": {"this_property": ["r²SCAN single point with electric field gradients (20 atoms, 192 k-points, spin-polarised): 3.2 min on 4 vCPUs (Intel Xeon)."]}}